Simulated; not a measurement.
{"property": "core-level binding energies and their shifts (XPS)", "surface": "GaAs(100)-(2×2), ending in As dimers with one H each", "species": "SiMe3(NMe2) ((dimethylamino)trimethylsilane), after a reaction on the surface. It has become C5H16NSi (with H from the slab, with no bond to the surface). Within the slab 1 As–H bond opened.", "structure_from": "r²SCAN+rVV10 in our DFT code relaxed it, after a search with a learned potential. That search was for the whole adsorbate and met this product on the way, so other products may lie lower, and the barrier to it wasn't calculated. In that functional it lies at -0.79 eV from the clean slab and the free adsorbate.", "series": ["Core levels of the products of the adsorption of SiMe3(NMe2) on H-ended (100) faces, changing the semiconductor"], "slab": "The slab was cut from the bulk crystal, with 9 atomic layers and a back of As dimers with one H each, which fills its bands. The lowest 4 layers and their H are held. Here its cell has 40 As, 32 Ga, 23 H, Si, 5 C and N in all, on 1.28 nm², which makes 0.78 of the added species per nm².", "definition": "A binding energy is the energy that takes one electron out of that atom's core shell, with the other electrons relaxed and the nuclei held, as in the main line of an X-ray photoelectron spectrum (XPS). It counts from the clean face's vacuum level, with the substrate's own lines held where they are on the clean face, as spectra are aligned in practice. A measured spectrum counts from the sample's Fermi level, and so lies several eV lower, so it's the distances between the lines here, the substrate's included, that compare with one. A shift is this line less the other, so that a positive one is a higher binding energy. Its initial-state part is the change in the depth of the shell's Kohn–Sham level without a hole, and its final-state part is the rest, which is negative where the hole is better screened. Satellites, multiplets and vibrations are left out.", "method": "Plane-wave PAW DFT in VASP 6.6.1, in r²SCAN, HSE06 and PBEsol, all on that one structure, with a cutoff of 450 eV, real-space projectors, Gaussian smearing of 0.05 eV, a shifted 2×2 mesh, and the Coulomb kernel cut off across the vacuum. The PAW files are As_GW, Ga_d, H, Si_GW, C and N_GW. Each energy is the difference of two self-consistent total energies, with and without the hole (ΔSCF). The hole is spherical and has no spin, and the rest of the core is frozen. The runs have no spin. The electron leaves the slab. Our own classical correction turns the thin slab, with a hole in every cell, into a thick solid with one hole. It treats the hole as a charge in a layered dielectric (after Komsa and Pasquarello, Phys. Rev. Lett. 110, 095505, 2013), whose permittivity is the slab's own answer to a field in r²SCAN. With a hole the bands' fillings are held, with few or no empty bands, so VASP's warnings of too few bands and of their order are expected. The energy is minimised until a step gains under 3 meV, or for at most 16 steps (twice, if those still gain over 30), in PBEsol from the ground state's orbitals, and then in each other functional from the last one's. That aims at the state which grows out of the ground state, though where the hole pulls an empty level down, electrons can drift into it. HSE06 took one point of that mesh, plus r²SCAN's change from there to the whole mesh. Charges are Bader's, from critic2, and count the hole's own. They're only a rough guide to a shift, since a hole makes its atom's basin swell, and the border between two atoms of one element moves easily. So a species' gain of Bader electrons overstates what the hole draws from the slab, most of all where its atom is bonded to the surface. A bond here is a distance within about 0.4 Å of the sum of two covalent radii. For H that is 0.3 Å, so a line's fragment may be named without an H that bridges to the surface.", "scale": "The calculation gives only differences, so each functional is made to match one measured line of each element, which no shift depends on: Si 2p3/2 at 107.1 eV in SiH4 gas (our estimate from the 107.3 eV that Ozaki et al., 2016 give for Si 2p, which we take for the doublet's centre); N 1s at 405.52 eV in NH3 gas (as given by Jana and Herbert, 2023); C 1s at 290.84 eV in CH4 gas (as given by Wang and Chong, 2025); As 3d5/2 at 41.7 eV from the Fermi level in arsenic (as given by the X-Ray Data Booklet), with HSE06 made to match r²SCAN on AsH3 gas instead; Ga 2p3/2 at 1116.4 eV from the Fermi level in gallium (as given by the X-Ray Data Booklet), with HSE06 made to match r²SCAN on GaMe3 gas instead. ", "known_errors": "Our lab check was on bare and ended faces of Si, Ge, diamond and SiC, small organic molecules on Si and Ge, and bare III–V faces. r²SCAN missed 31 measured shifts between two lines of one element in one sample by 0.12 eV on average, or 25% of their mean size (HSE06 by 0.12 eV and PBEsol by 0.14 eV), and by 0.6 at most, and had the right sign in 24 of the 25 of 0.2 eV or more. It missed 6 distances between lines of unlike elements by 0.17 eV on average, or 0.06% (HSE06 by 0.16 eV and PBEsol by 0.24 eV), and by 0.3 at most. In a change of those from one species or surface to another it missed by 0.23 eV, or 25% of the changes' mean size. That met our own marks. It had no case like this one, with such a species on this sort of substrate, so these values' errors may be larger. The scale of As and Ga is set in a metallic crystal, and carries over to other materials less well. On such scales r²SCAN's binding energies of gases were off from measurements by -0.1 to +0.1 eV for Sn, -1.2 to -0.3 eV for Ti, -1.1 to -0.3 eV for Cr, +0.3 to +0.4 eV for Fe and +0.2 to +0.9 eV for Co (at most 0.3%), and no other element was tested. A distance between such a line and another element's has that error too, and shifts between like compounds should be surer. On the molecules by which we chose the PAW files, r²SCAN's shifts differed on average from those of all-electron PySCF, whose whole core relaxes, by 0.18 eV for Si (7%; 6 molecules; 0.11 eV in the final-state part alone), 0.04 eV for N (1%; 8 molecules; 0.02 eV in the final-state part alone), 0.05 eV for C (1%; 10 molecules; 0.03 eV in the final-state part alone), 0.07 eV for As (3%; 3 molecules; 0.03 eV in the final-state part alone) and 0.04 eV for Ga (2%; 4 molecules; 0.29 eV in the final-state part alone). In tests on a few insulators and semiconductors, a line moved by 0.03 eV on average and 0.16 at most with the holes twice as far apart, at the same coverage (21 holes, in PBEsol); by 0.03 eV on average and 0.10 at most with a thicker slab (9 holes, in PBEsol); by 0.01 eV on average and 0.08 at most with a finer k-mesh (15 holes, in PBEsol); by 0.03 eV on average and 0.13 at most with a cutoff of 600 eV and exact projectors (9 holes, in r²SCAN). Between our thin slabs of one compound, the distance of the substrate's own lines from each other varies by up to about 0.4 eV (0.7 in SrTiO₃). No shift of a surface species from a free molecule was checked against measurements, and such a one also has the error of the face's vacuum level. The lines are for this coverage, and include the field of the species in the other cells. In three PBEsol tests outside metals, a quarter of the coverage moved a line by 0.14 to 0.37 eV, or 14 to 27% of the species' change to the vacuum level. A line also depends on its structure: bonds 0.02 Å shorter moved one molecule's Hf 4f by 0.22 eV.", "substrate": {"about": "Its own lines are of a hole on one atom near the clean slab's middle, which is only 6 Å under its outermost atoms, moved by their initial-state shifts to the mean of that element's atoms there.", "binding_energy_eV": {"Ga 2p3/2": {"r²SCAN": 1121.48, "HSE06": 1121.52, "PBEsol": 1121.33}, "As 3d5/2": {"r²SCAN": 45.49, "HSE06": 45.55, "PBEsol": 45.55}}, "standard_deviation_of_those_atoms'_levels_in_r²SCAN_eV": {"Ga": 0.08, "As": 0.01}, "electronic_permittivity_in_the_slab's_middle_in_r²SCAN": 11.7, "change_of_the_vacuum_level_from_the_clean_face's_in_r²SCAN_eV": -1.72}, "lines": [{"line": "Si 2p3/2", "atom": "Si1", "which_is": "Si in C5H16NSi (which has no bond to the surface), bonded to 3 C and N", "atoms_like_it_with_itself": 1, "bond_lengths_ang": {"C": [1.85, 1.85, 1.86], "N": [1.85]}, "height_over_the_clean_face's_outermost_heavy_atom_ang": 3.3, "binding_energy_eV": {"r²SCAN": 107.09, "HSE06": 107.14, "PBEsol": 106.97}, "shifts": [{"from": "free SiMe3(NMe2)'s Si bonded to N and 3 C", "eV": {"r²SCAN": 1.23, "HSE06": 1.26, "PBEsol": 1.11}, "initial-state_part_in_r²SCAN_eV": 2.47, "final-state_part_in_r²SCAN_eV": -1.24}], "in_r²SCAN": {"bader_charge_without_and_with_the_hole_e": [2.83, 1.99], "species'_gain_of_bader_electrons_with_the_hole": 0.15, "correction_for_the_hole's_images_already_included_eV": 3.53}}, {"line": "N 1s", "atom": "N2", "which_is": "N in C5H16NSi (which has no bond to the surface), bonded to H, 2 C and Si", "atoms_like_it_with_itself": 1, "bond_lengths_ang": {"H": [1.1], "C": [1.48, 1.48], "Si": [1.85]}, "height_over_the_clean_face's_outermost_heavy_atom_ang": 2.6, "binding_energy_eV": {"r²SCAN": 406.1, "HSE06": 406.19, "PBEsol": 406.1}, "shifts": [{"from": "free SiMe3(NMe2)'s N bonded to 2 C and Si", "eV": {"r²SCAN": 2.37, "HSE06": 2.43, "PBEsol": 2.21}, "initial-state_part_in_r²SCAN_eV": 4.08, "final-state_part_in_r²SCAN_eV": -1.71}], "in_r²SCAN": {"bader_charge_without_and_with_the_hole_e": [-1.42, -1.3], "species'_gain_of_bader_electrons_with_the_hole": 0.28, "correction_for_the_hole's_images_already_included_eV": 3.34}}, {"line": "C 1s", "atom": "C3", "which_is": "C in C5H16NSi (which has no bond to the surface), bonded to 3 H and Si", "atoms_like_it_with_itself": 2, "bond_lengths_ang": {"H": [1.09, 1.09, 1.09], "Si": [1.85]}, "height_over_the_clean_face's_outermost_heavy_atom_ang": 2.1, "binding_energy_eV": {"r²SCAN": 289.78, "HSE06": 289.83, "PBEsol": 289.72}, "shifts": [{"from": "free SiMe3(NMe2)'s C bonded to 3 H and Si", "eV": {"r²SCAN": 0.11, "HSE06": 0.13, "PBEsol": -0.02}, "initial-state_part_in_r²SCAN_eV": 1.69, "final-state_part_in_r²SCAN_eV": -1.58}], "in_r²SCAN": {"bader_charge_without_and_with_the_hole_e": [-0.83, -1.45], "species'_gain_of_bader_electrons_with_the_hole": 0.13, "range_of_the_like_atoms'_initial-state_shifts_from_this_one_eV": [0.0, 0.16], "correction_for_the_hole's_images_already_included_eV": 3.32}}, {"line": "C 1s", "atom": "C4", "which_is": "C in C5H16NSi (which has no bond to the surface), bonded to 3 H and Si", "atoms_like_it_with_itself": 1, "bond_lengths_ang": {"H": [1.09, 1.09, 1.09], "Si": [1.86]}, "height_over_the_clean_face's_outermost_heavy_atom_ang": 5.0, "binding_energy_eV": {"r²SCAN": 290.86, "HSE06": 290.9, "PBEsol": 290.79}, "shifts": [{"from": "free SiMe3(NMe2)'s C bonded to 3 H and Si", "eV": {"r²SCAN": 1.19, "HSE06": 1.21, "PBEsol": 1.05}, "initial-state_part_in_r²SCAN_eV": 2.21, "final-state_part_in_r²SCAN_eV": -1.02}], "in_r²SCAN": {"bader_charge_without_and_with_the_hole_e": [-0.69, -1.4], "species'_gain_of_bader_electrons_with_the_hole": 0.13, "correction_for_the_hole's_images_already_included_eV": 3.78}}, {"line": "C 1s", "atom": "C5", "which_is": "C in C5H16NSi (which has no bond to the surface), bonded to 3 H and N", "atoms_like_it_with_itself": 2, "bond_lengths_ang": {"H": [1.09, 1.09, 1.09], "N": [1.48]}, "height_over_the_clean_face's_outermost_heavy_atom_ang": 2.3, "binding_energy_eV": {"r²SCAN": 291.77, "HSE06": 291.82, "PBEsol": 291.6}, "shifts": [{"from": "free SiMe3(NMe2)'s C bonded to 3 H and N", "eV": {"r²SCAN": 0.6, "HSE06": 0.65, "PBEsol": 0.46}, "initial-state_part_in_r²SCAN_eV": 2.19, "final-state_part_in_r²SCAN_eV": -1.59}], "in_r²SCAN": {"bader_charge_without_and_with_the_hole_e": [0.22, -0.82], "species'_gain_of_bader_electrons_with_the_hole": 0.18, "range_of_the_like_atoms'_initial-state_shifts_from_this_one_eV": [0.0, 0.12], "correction_for_the_hole's_images_already_included_eV": 3.32}}, {"line": "As 3d5/2", "atom": "As6", "which_is": "surface As bonded to 2 Ga and As", "atoms_like_it_with_itself": 1, "bond_lengths_ang": {"Ga": [2.46, 2.47], "As": [2.51]}, "height_over_the_clean_face's_outermost_heavy_atom_ang": -0.2, "binding_energy_eV": {"r²SCAN": 45.26, "HSE06": 45.32, "PBEsol": 45.32}, "shifts": [{"from": "the substrate's own line", "eV": {"r²SCAN": -0.22, "HSE06": -0.23, "PBEsol": -0.23}, "initial-state_part_in_r²SCAN_eV": -0.27, "final-state_part_in_r²SCAN_eV": 0.05}], "in_r²SCAN": {"bader_charge_without_and_with_the_hole_e": [-0.58, -0.65], "correction_for_the_hole's_images_already_included_eV": 2.85}}], "agreement_of_the_functionals": {"shifts_whose_sign_they_agree_on": 5, "shifts_whose_sign_they_disagree_on": 0, "other_shifts_within_0.1_eV_of_zero_in_one_or_more": 1, "their_mean_span": "0.15 eV, or 15% of the shifts' mean size"}, "clean_face's_top_atoms'_binding_energies_in_r²SCAN_eV": ["As bonded to H, As and 2 Ga, 0.4 Å deep: 46.29", "As bonded to 2 Ga and As, 0.0 Å deep: 45.59"], "structure": {"about": "In Å, with z along the outward normal. The atoms with lines are numbered, and the rest of the species and the slab's nearest atoms follow.", "cell_ang": [[11.295, 0.0, 0.0], [0.0, 11.295, 0.0], [0.0, 0.0, 29.0]], "atoms": ["Si1 0.00 0.00 0.00", "N2 -0.94 -1.41 -0.74", "C3 -0.14 1.39 -1.21", "C4 -0.82 0.38 1.63", "C5 -2.36 -1.12 -1.06", "As6 0.48 -1.90 -3.55", "H -0.43 -1.56 -1.70", "C 1.73 -0.63 0.19", "H 2.08 -1.09 -0.74", "H 2.40 0.21 0.39", "H 1.84 -1.35 1.00", "H 0.55 2.19 -0.92", "H -1.14 1.81 -1.28", "H 0.16 1.06 -2.21", "H -1.85 0.71 1.49", "H -0.29 1.19 2.12", "H -0.82 -0.47 2.31", "C -0.80 -2.71 -0.05", "H 0.26 -2.97 0.03", "H -1.31 -3.48 -0.64", "H -1.25 -2.65 0.94", "H -2.43 -0.19 -1.62", "H -2.94 -1.05 -0.14", "H -2.75 -1.94 -1.67", "Ga -1.32 -2.95 -4.87", "Ga 1.53 -0.10 -4.88", "As 2.25 -3.66 -3.32", "H -0.35 -6.76 -2.31", "As -3.38 1.96 -3.37", "As -2.38 -4.66 -3.39", "As 3.23 0.93 -3.37", "H 5.31 -1.12 -2.31"]}, "run_times": ["the ground state of a slab in VASP, in PBEsol and then r²SCAN, with its answer to a field (102 atoms): 1,161 s on 16 vCPUs (AMD EPYC).", "the ground state of a slab in VASP, in PBEsol and then r²SCAN and then HSE06 (102 atoms): 2,373 s on 16 vCPUs (AMD EPYC).", "a core hole of a slab in VASP, in PBEsol and then r²SCAN, 6 runs (102 atoms): 415 to 614 s each on 16 vCPUs (AMD EPYC, Intel Xeon).", "a core hole of a slab in VASP, in PBEsol and then r²SCAN and then HSE06, 6 runs (102 atoms): 1,245 to 1,788 s each on 16 vCPUs (AMD EPYC, Intel Xeon)."]}